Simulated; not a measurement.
{"material": "amorphous Al₄₅Y₂₄Si₁₉Hf₁₂ oxide", "nominal_atomic_percent": {"Al": 16.95, "Hf": 4.52, "O": 62.34, "Si": 7.16, "Y": 9.04}, "how_its_cells_were_made": "The learned potential PET-MAD-S 1.6 cooled 6 melts of about 100 atoms (starting temperature 3500 to 3900 K) at 76 to 86 K/ps, with its pressure corrected to DFT's, to 45% of their starting temperature, and then to 300 K in a few ps. VASP, in r²SCAN+rVV10 without spin, then relaxed each glass's atoms and volume at 0 K. Springs kept the hot anions from pairing. So fast a quench leaves more disorder than a real glass has, and the composition may really crystallise or unmix.", "cell": "Number 1 of 6. One cell's values scatter about the glass's.", "atoms_in_the_cell": {"Al": 17, "Hf": 5, "O": 63, "Si": 7, "Y": 9}, "structure": {"method": "A learned potential's quench, last relaxed in r²SCAN+rVV10 by our DFT code.", "cubic_cell_side_angstrom": 10.743, "positions_angstrom": {"Al": [[2.29, 0.04, 1.84], [7.1, 7.14, 5.85], [3.74, 2.1, 3.11], [8.85, 0.78, 3.83], [6.86, 5.91, 9.02], [4.88, 10.22, 1.46], [8.28, 4.39, 1.9], [3.0, 0.05, 9.42], [1.18, 6.58, 3.98], [2.52, 3.04, 9.45], [5.29, 2.15, 8.49], [9.65, 3.89, 6.7], [3.79, 6.55, 5.93], [10.15, 0.07, 10.53], [0.82, 1.85, 7.67], [3.27, 3.32, 6.3], [9.75, 9.28, 5.33]], "Hf": [[8.18, 0.94, 7.25], [8.71, 3.07, 9.66], [2.88, 7.63, 1.4], [5.28, 0.02, 4.67], [0.9, 1.45, 4.76]], "O": [[0.65, 0.15, 1.07], [1.4, 0.61, 6.56], [3.51, 6.5, 7.64], [9.74, 4.26, 8.44], [6.56, 10.6, 1.2], [1.8, 1.37, 9.28], [2.17, 3.27, 7.7], [2.24, 9.33, 8.64], [9.12, 0.27, 5.49], [0.45, 10.0, 4.38], [7.26, 6.49, 7.44], [4.71, 8.46, 1.55], [5.07, 2.07, 4.31], [10.23, 7.25, 4.1], [4.15, 9.78, 5.97], [6.39, 0.65, 6.26], [3.65, 3.82, 2.59], [7.41, 8.16, 1.66], [1.27, 8.41, 0.22], [9.01, 9.72, 0.53], [4.48, 0.55, 8.61], [4.04, 0.18, 2.9], [7.84, 7.11, 9.88], [10.67, 8.72, 6.7], [4.87, 3.06, 7.01], [7.28, 1.36, 3.46], [9.63, 5.38, 5.79], [9.4, 4.84, 3.16], [9.62, 1.68, 0.08], [1.57, 3.82, 10.69], [9.84, 1.61, 8.26], [7.47, 2.93, 1.15], [9.65, 7.01, 1.04], [7.12, 4.33, 9.68], [10.13, 1.87, 3.39], [2.69, 2.38, 4.92], [3.43, 10.64, 0.41], [8.17, 2.95, 6.36], [7.63, 6.33, 4.37], [2.35, 7.27, 5.15], [7.78, 9.92, 8.15], [5.15, 2.15, 1.71], [1.25, 6.74, 2.19], [9.58, 4.24, 0.58], [4.74, 8.33, 9.1], [0.31, 7.2, 8.93], [10.5, 9.72, 9.22], [2.02, 1.61, 2.65], [8.78, 9.97, 2.97], [1.64, 4.91, 3.97], [7.21, 5.75, 1.35], [6.2, 9.31, 3.8], [5.38, 7.13, 5.45], [0.16, 2.76, 6.13], [3.87, 4.82, 5.22], [5.21, 5.84, 9.61], [2.15, 9.15, 2.48], [8.25, 8.43, 5.89], [7.05, 1.93, 8.74], [3.83, 6.3, 2.92], [4.28, 3.01, 9.72], [6.73, 3.9, 3.19], [2.93, 6.6, 10.32]], "Si": [[3.21, 4.92, 3.62], [0.95, 8.63, 9.39], [4.04, 6.88, 9.13], [9.22, 5.91, 4.34], [7.83, 9.75, 1.63], [6.57, 2.41, 2.46], [8.09, 7.0, 0.73]], "Y": [[5.86, 7.34, 3.13], [5.61, 9.67, 7.71], [10.71, 8.79, 2.13], [0.45, 5.78, 10.66], [1.94, 9.28, 6.22], [9.07, 8.13, 8.05], [6.35, 3.38, 5.37], [5.44, 4.12, 0.44], [0.32, 2.55, 1.43]]}}, "density": {"method": "The volume that VASP's r²SCAN+rVV10 gave after the learned potential's quench.", "known_error": "It was 4% from the measured density (root mean square) in 45 oxide glasses and dense films.", "g_per_cm3": 4.49}, "thermal_conductivity": {"method": "Calculated by the harmonic theory of Allen and Feldman, in r²SCAN+rVV10 without spin, by our plane-wave PAW DFT code. That relaxed the cell's atoms again at its volume, to 0.003 eV/Å, and found its force constants by perturbation theory, at 500 eV and Γ. They were interpolated to 4×4×4 wavevectors, with the long-ranged forces of the Born charges. A mode's diffusivity sums its couplings to the others by the heat flux, and we gave that sum's delta function a Gaussian's standard deviation of 1.3 meV, which is four spacings of the lower half of the modes. The modes have Bose–Einstein statistics, and the structure is frozen at every temperature. Anharmonicity, the long free paths of sound waves, any electrons' heat and a film's interfaces are left out.", "known_error": "It usually reads low, and it failed its check on films. For about 55 bulk oxide glasses at room temperature, it gave a median 0.8 of the measured value, and 0.65 to 1.1 for eight in ten. About a quarter of those were measured as diffusivities, which we multiplied by our own heat capacities. For 19 oxide and nitride films the median was 0.8 too, but that range was 0.5 to 1.6, and it predicted the changes between one laboratory's films no better than assuming none. In–Zn and In–Ga–Zn oxides read 0.45 to 0.75, and no oxide of Hf or Zr could be checked. Other temperatures are nearly unchecked, and the cold values can be much lower still, as Si₃N₄'s was at 100 K.", "at_300_k_w_per_m_k": 0.91, "along_x_y_and_z_at_300_k_w_per_m_k": [1.03, 0.848, 0.855], "by_temperature_w_per_m_k": {"100 K": 0.421, "150 K": 0.604, "200 K": 0.739, "250 K": 0.838, "300 K": 0.91, "400 K": 1.0, "500 K": 1.06, "600 K": 1.09}}, "dielectric_response": {"method": "Perturbation theory in r²SCAN+rVV10 by our DFT code, on a shifted 2×2×2 mesh, with the ions' part from the harmonic modes at Γ. One soft mode can dominate that part in a cell.", "known_error": "These weren't themselves checked against measurements. In 356 oxide cells both constants were a median 2% above those of a method in VASP, whose static constant erred by about 25% against measured oxides. That one was 1.6 to 1.8 times too high for five of nine films with much La or Zr, and only 0.4 to 0.6 of the four highest measured constants, those of Nb₂O₅, SrTa₂O₆, LaLuO₃ and a bismuth borate.", "electronic_dielectric_constant": 3.19, "static_dielectric_constant": 12.9, "mean_born_charges_e": {"Al": 2.81, "Hf": 4.43, "O": -2.0, "Si": 3.26, "Y": 3.71}}, "run_times": ["r²SCAN+rVV10 relaxation, perturbation theory with a field and Allen–Feldman sums in our DFT code (101 atoms): 510 s on 16 vCPUs (AMD EPYC)."]}